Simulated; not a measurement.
{"formula": "FeNi", "space_group": "Pmmn", "property": "Bader charges", "method": {"name": "r²SCAN, with Bader's analysis of the density", "program": "our DFT code", "known_error": "In our tests on over 100 crystals, our DFT code's and VASP's mean charges of an element differed by 0.01 e in the median, and by about 0.3 e at most, in perchlorates, where our DFT code's match a calculation with all the electrons."}, "notes": ["A Bader charge is not an oxidation state: in a salt it's usually smaller, and in an alloy it also counts how the atoms share the space.", "Our own script averages the atoms' charges, and gives any maximum of the density on a bond between two like atoms of a non-metal or metalloid to those atoms.", "Electrons between the atoms, as in an electride, count as an atom's unless the density has a maximum there.", "The remaining notes are on the crystal's structure and ground state.", "r²SCAN puts the magnetic metals Cr, Fe and Co too low in energy beside many of their compounds, so one that has been made can seem unstable, most of all where that element is among its competing phases.", "r²SCAN can give a metal moments that are too large, or that the real one lacks, and can choose the wrong order."], "caution": "The crystal's structure or ground state is in some doubt; see the notes after the results.", "structure": {"origin_choice": 2, "cell": {"a": 2.602, "b": 3.275, "c": 5.281}, "sites": [["Fe", "2a", 0.25, 0.25, 0.1371], ["Ni", "2a", 0.25, 0.25, 0.6261]], "relaxed_in": "r²SCAN", "starting_structure": "a calculated one from the Alexandria database"}, "values": {"mean_charges_e": {"Fe": 0.24, "Ni": -0.24}, "mean_basin_volumes_Å3": {"Fe": 11.0, "Ni": 11.5}}, "ground_state": {"method": "r²SCAN", "program": "our DFT code", "energy_above_hull_meV_per_atom": 62, "magnetic_order": "ferromagnetic"}, "notes_on_the_results": {"notes": ["The remaining notes are on the crystal's structure and ground state.", "The crystal lies 62 meV per atom above another structure of this formula, a measured one (COD 9010017) in space group P4/mmm."]}, "run_times": {"this_property": ["Our DFT code, r²SCAN single point with Bader charges (4 atoms, 4,536 k-points, spin-polarised): 39 s on 16 vCPUs (AMD EPYC)."]}}